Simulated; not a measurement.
{"material": "amorphous SiO₂/largely crystalline HfO₂ with an oxide layer of 75% Ag and 25% Mo", "family": "dipole layers between amorphous silica and largely crystalline hafnia", "design": {"dopant": "Mo", "codopant": "Ag", "share": 75}, "added_cations_1e14_per_cm2": {"Ag": 5.44, "Mo": 1.81}, "method": "Learned potentials made this structure. NEP89 quenched the two films, and PET-MAD relaxed them, and then, with every mass set to 25 u, melted the middle of the stack at 5000 K, held it at 3200 K for 4.5 ps, cooled it to 1400 K in 9 ps and then to 100 K, and relaxed it. r²SCAN at 500 eV (PAW, Γ point, dipole correction) then relaxed it for up to 12 steps, towards 0.12 eV/Å. Atoms tagged 0 stayed where the potentials put them, and those tagged 2 moved as one body. The undoped stacks' and crystalline oxides' values were calculated beforehand in the DFT code, with the same PAW files. A threshold shift is the vacuum step of a blank, which is the same stack with a layer of HfO₂, less this stack's.", "check_against_measurements": "This method missed its check: for six elements, differences between mean shifts were 0.32 V off, where 0.25 was allowed and predicting no change gives 0.44. That supports a large change's direction, and not its size. The other quantities are unchecked. No measured shift was compared for Ag. No measured shift was compared for Mo.", "limits": "There is no silicon channel, gate metal or fixed charge, and the layer was put at the interface by hand. The potentials have no explicit long-range electrostatics. PET-MAD's energies favour large dipoles more than r²SCAN's do, so it probably exaggerates differences between layers. The slab's free faces can set its gap. The melt's height is fixed by an assumed volume for each oxide, which the added thickness mostly repeats.", "note": "This is one small glass. Its step scatters from glass to glass by 0.6 to 1.2 V, depending on the layer, so only the mean of many is a prediction. A state's shares are as the DFT code divides it among the atoms, and another division would give other shares.", "zero_of_the_shifts": "The blank only adds HfO₂ to HfO₂, which should shift nothing, yet its vacuum step lies 0.26 ± 0.05 V from that of the stack with no layer, for an unknown cause. So the zero of these shifts is unsure by about that much, and those from the blank were mostly more negative than the measured ones.", "threshold_shift_of_all_cells_V": {"mean": -0.892, "standard_error": 0.084, "cells": 124, "mean_from_the_stack_with_no_layer": -0.617}, "r2SCAN": {"vacuum_step_hafnia_less_silica_eV": -1.326, "slab_gap_eV": 1.724, "highest_filled_state_shares": {"O": 0.43, "Si": 0.01, "Hf": 0.02, "Ag": 0.54, "Mo": 0.0}, "lowest_empty_state_shares": {"O": 0.34, "Si": 0.01, "Hf": 0.03, "Ag": 0.56, "Mo": 0.07}, "threshold_shift_V": 0.41, "largest_force_left_eV_per_angstrom": 0.087, "dopants": {"Ag": {"effective_coordination_number": 3.73, "oxygen_bond_angstrom": 2.356, "share_of_its_oxygens_on_Si": 0.21, "share_of_its_oxygens_on_Hf": 0.58}, "Mo": {"effective_coordination_number": 4.13, "oxygen_bond_angstrom": 1.799, "share_of_its_oxygens_on_Si": 0.0, "share_of_its_oxygens_on_Hf": 0.56}}, "Si_O_Si_bridges": 46, "oxygens_on_one_Si": 4, "O_O_bonds": 0}, "structure_from_the_learned_potentials": {"cell_angstrom": [10.5, 10.5, 29.0], "elements": "O O O O O O O O O O Si O O Si O Si O Si Si Si O O Si O Si Si O O O O O O O O O Si Si Si Si O O O O Si Si Si Si O O O O O O Si O Si Si Si O Si Si O O O Si O O O O O O O O O Hf O O Hf O O O O Hf Hf O Hf Hf O O O O O O O Hf Hf Hf O O O Hf O O O O Hf O O O O O Hf Hf O O O O Hf O O O Hf Hf O O Hf Hf O O O Hf O Hf O O Hf Hf O Hf O Hf O O O O Ag Mo Ag O Mo Ag O O Ag O O Ag O O O Ag", "tags": "11111101011001100110110011000111111010000000110010101101010001010100000021221212222211112112111112211221111222121222221121212211222221111121221111111111111111111", "positions_angstrom": [[2.503, 4.986, 12.394], [4.847, 6.654, 12.821], [9.782, 9.988, 11.044], [1.277, 0.659, 10.073], [9.424, 4.132, 10.543], [8.82, 2.788, 12.98], [4.453, 9.65, 6.769], [7.372, 1.647, 14.988], [8.537, 1.467, 6.32], [9.025, 6.774, 10.794], [4.051, 5.446, 12.031], [7.376, 3.233, 5.007], [0.946, 4.693, 7.009], [3.006, 3.372, 12.56], [5.648, 0.018, 10.525], [6.876, 3.673, 8.93], [5.668, 2.308, 6.532], [5.626, 0.113, 12.148], [1.509, 2.245, 10.404], [7.638, 4.477, 6.048], [7.253, 4.928, 9.87], [6.98, 2.126, 9.447], [7.037, 1.801, 5.792], [3.736, 7.984, 8.828], [7.912, 1.494, 13.472], [10.455, 10.313, 9.587], [4.227, 7.091, 6.421], [0.634, 2.072, 6.6], [2.06, 8.692, 6.902], [9.852, 8.147, 12.91], [4.595, 3.945, 12.487], [4.084, 5.868, 10.453], [8.696, 0.046, 13.397], [0.532, 2.804, 11.649], [9.681, 5.281, 12.83], [10.15, 5.696, 7.032], [9.064, 6.792, 12.42], [1.544, 3.213, 7.338], [5.978, 0.838, 9.179], [6.539, 0.26, 5.415], [0.088, 8.867, 8.734], [5.784, 6.479, 8.397], [7.687, 3.846, 7.546], [4.573, 2.698, 7.658], [6.094, 7.595, 12.27], [4.842, 7.016, 9.589], [0.469, 8.68, 7.152], [9.09, 5.178, 5.907], [5.874, 7.686, 10.659], [5.279, 3.87, 8.572], [6.062, 9.135, 12.773], [10.352, 9.984, 6.377], [2.91, 2.522, 11.16], [9.97, 9.804, 12.683], [9.738, 0.863, 8.507], [9.765, 3.767, 12.069], [5.798, 6.813, 6.79], [8.793, 5.461, 9.902], [4.536, 1.378, 8.614], [9.944, 0.983, 6.907], [3.575, 8.362, 7.239], [7.477, 6.922, 12.825], [6.461, 5.6, 5.961], [2.327, 2.648, 13.832], [6.073, 9.755, 6.632], [6.696, 1.302, 12.439], [9.519, 5.755, 8.526], [6.605, 8.215, 6.48], [3.15, 3.108, 6.997], [6.627, 10.364, 8.047], [1.504, 2.949, 8.926], [10.481, 7.232, 6.635], [4.761, 1.29, 22.176], [0.078, 0.112, 16.435], [1.259, 8.011, 23.565], [1.256, 9.265, 21.982], [9.754, 2.721, 19.629], [6.508, 5.426, 22.465], [6.731, 8.181, 19.493], [1.261, 6.539, 22.177], [6.507, 4.052, 23.935], [8.255, 9.267, 21.982], [10.008, 5.428, 22.465], [4.761, 2.759, 23.567], [9.738, 8.215, 19.055], [9.778, 1.68, 17.721], [8.134, 4.044, 19.738], [8.239, 0.177, 18.206], [8.258, 6.542, 22.175], [2.765, 1.164, 16.307], [3.169, 5.222, 20.323], [1.262, 4.014, 21.985], [1.76, 9.585, 17.988], [6.53, 0.079, 20.309], [1.157, 3.429, 19.895], [1.161, 9.217, 19.865], [3.109, 1.132, 18.335], [3.01, 1.612, 23.993], [3.008, 4.053, 23.943], [1.71, 8.657, 15.135], [8.301, 9.406, 19.813], [10.004, 1.613, 23.992], [3.011, 6.863, 23.993], [4.035, 7.783, 18.782], [4.447, 3.934, 15.367], [10.245, 6.276, 18.701], [3.89, 6.714, 15.991], [6.508, 9.303, 23.94], [8.259, 1.295, 22.166], [4.759, 6.542, 22.174], [1.168, 7.064, 17.302], [10.006, 0.177, 22.466], [4.771, 3.847, 19.85], [6.507, 6.861, 23.992], [10.009, 6.863, 23.991], [4.765, 9.266, 21.98], [4.756, 4.014, 21.984], [3.008, 0.177, 22.465], [3.012, 10.271, 20.191], [3.044, 2.608, 19.935], [1.258, 1.29, 22.182], [4.963, 9.131, 19.823], [4.76, 8.011, 23.565], [10.068, 10.404, 20.37], [3.009, 9.304, 23.934], [8.259, 2.761, 23.561], [2.786, 6.299, 18.634], [7.9, 2.72, 17.924], [8.259, 4.019, 21.979], [6.513, 1.61, 23.99], [8.258, 8.012, 23.566], [10.007, 4.055, 23.936], [6.511, 0.174, 22.464], [4.461, 5.023, 18.084], [4.934, 10.377, 18.198], [1.233, 1.431, 15.038], [6.493, 1.388, 18.622], [1.245, 4.793, 18.453], [1.259, 2.763, 23.569], [6.622, 5.66, 16.011], [3.01, 5.425, 22.47], [10.004, 9.304, 23.937], [8.595, 5.341, 18.209], [1.474, 7.272, 19.808], [10.397, 2.564, 16.012], [7.999, 3.796, 15.786], [4.902, 5.305, 16.285], [3.049, 9.619, 13.825], [1.175, 1.791, 18.511], [0.67, 8.75, 16.517], [7.958, 9.988, 15.797], [6.432, 5.153, 20.303], [0.705, 0.062, 13.442], [4.834, 1.678, 14.881], [4.79, 2.404, 18.186], [4.27, 0.505, 12.894], [4.217, 8.97, 16.426], [9.971, 5.193, 20.387], [9.535, 8.247, 16.146], [6.512, 2.682, 20.103], [6.969, 6.976, 17.749]]}, "structure_after_r2SCAN": {"cell_angstrom": [10.5, 10.5, 29.0], "elements": "O O O O O O O O O O Si O O Si O Si O Si Si Si O O Si O Si Si O O O O O O O O O Si Si Si Si O O O O Si Si Si Si O O O O O O Si O Si Si Si O Si Si O O O Si O O O O O O O O O Hf O O Hf O O O O Hf Hf O Hf Hf O O O O O O O Hf Hf Hf O O O Hf O O O O Hf O O O O O Hf Hf O O O O Hf O O O Hf Hf O O Hf Hf O O O Hf O Hf O O Hf Hf O Hf O Hf O O O O Ag Mo Ag O Mo Ag O O Ag O O Ag O O O Ag", "tags": "11111101011001100110110011000111111010000000110010101101010001010100000021221212222211112112111112211221111222121222221121212211222221111121221111111111111111111", "positions_angstrom": [[2.74, 4.855, 12.424], [5.051, 6.545, 12.785], [9.784, 9.954, 10.981], [1.32, 0.616, 10.015], [9.445, 4.024, 10.548], [9.005, 2.675, 13.023], [4.453, 9.65, 6.769], [7.61, 1.385, 15.01], [8.537, 1.467, 6.32], [9.161, 6.672, 10.781], [4.22, 5.387, 11.951], [7.376, 3.233, 5.007], [0.946, 4.693, 7.009], [3.306, 3.257, 12.396], [5.765, -0.045, 10.495], [6.876, 3.673, 8.93], [5.668, 2.308, 6.532], [5.85, 0.023, 12.106], [1.597, 2.19, 10.36], [7.638, 4.477, 6.048], [7.289, 4.907, 9.882], [6.977, 2.126, 9.441], [7.037, 1.801, 5.792], [3.736, 7.984, 8.828], [8.158, 1.324, 13.506], [10.471, 10.309, 9.55], [4.227, 7.091, 6.421], [0.634, 2.072, 6.6], [2.06, 8.692, 6.902], [10.036, 8.042, 12.811], [4.854, 3.876, 12.152], [4.078, 5.928, 10.433], [9.037, -0.076, 13.446], [0.671, 2.759, 11.624], [9.836, 5.181, 12.815], [10.15, 5.696, 7.032], [9.228, 6.686, 12.39], [1.544, 3.213, 7.338], [5.978, 0.838, 9.179], [6.539, 0.26, 5.415], [0.088, 8.867, 8.734], [5.784, 6.479, 8.397], [7.687, 3.846, 7.546], [4.573, 2.698, 7.658], [6.269, 7.51, 12.218], [4.866, 7.047, 9.579], [0.469, 8.68, 7.152], [9.09, 5.178, 5.907], [5.958, 7.659, 10.631], [5.279, 3.87, 8.572], [6.294, 9.045, 12.745], [10.352, 9.984, 6.377], [3.05, 2.44, 11.006], [10.184, 9.676, 12.548], [9.738, 0.863, 8.507], [9.884, 3.67, 12.056], [5.798, 6.813, 6.79], [8.846, 5.373, 9.904], [4.536, 1.378, 8.614], [9.944, 0.983, 6.907], [3.575, 8.362, 7.239], [7.644, 6.843, 12.785], [6.461, 5.6, 5.961], [2.72, 2.471, 13.655], [6.073, 9.755, 6.632], [7.0, 1.124, 12.403], [9.519, 5.755, 8.526], [6.605, 8.215, 6.48], [3.15, 3.108, 6.997], [6.627, 10.364, 8.047], [1.504, 2.949, 8.926], [10.481, 7.232, 6.635], [5.446, 0.786, 21.544], [0.667, -0.417, 15.958], [1.943, 7.507, 22.934], [1.941, 8.761, 21.351], [10.466, 2.244, 19.158], [7.192, 4.922, 21.833], [7.419, 7.666, 18.861], [1.946, 6.036, 21.546], [7.192, 3.548, 23.304], [8.939, 8.763, 21.351], [10.693, 4.924, 21.834], [5.445, 2.255, 22.935], [10.416, 7.69, 18.495], [10.411, 1.122, 17.348], [8.806, 3.55, 19.15], [8.858, -0.355, 17.595], [8.942, 6.038, 21.544], [3.331, 0.665, 15.822], [3.801, 4.679, 19.658], [1.946, 3.51, 21.354], [2.415, 8.996, 17.365], [7.217, -0.418, 19.687], [1.889, 2.969, 19.288], [1.836, 8.65, 19.24], [3.767, 0.618, 17.839], [3.695, 1.108, 23.361], [3.692, 3.549, 23.312], [2.03, 8.07, 14.434], [8.972, 8.895, 19.209], [10.688, 1.109, 23.361], [3.695, 6.359, 23.362], [4.698, 7.253, 18.269], [5.135, 3.517, 14.81], [10.915, 5.758, 18.052], [4.29, 6.181, 15.676], [7.192, 8.799, 23.309], [8.943, 0.791, 21.535], [5.443, 6.038, 21.542], [1.782, 6.557, 16.654], [10.69, -0.327, 21.834], [5.44, 3.35, 19.249], [7.192, 6.357, 23.36], [10.693, 6.359, 23.36], [5.449, 8.762, 21.349], [5.44, 3.51, 21.353], [3.692, -0.327, 21.834], [3.681, 9.747, 19.577], [3.742, 2.076, 19.402], [1.942, 0.786, 21.551], [5.652, 8.617, 19.214], [5.444, 7.507, 22.933], [10.748, 9.916, 19.703], [3.693, 8.8, 23.302], [8.943, 2.257, 22.93], [3.459, 5.798, 17.9], [8.625, 2.233, 17.465], [8.943, 3.515, 21.348], [7.198, 1.106, 23.358], [8.942, 7.508, 22.935], [10.691, 3.551, 23.305], [7.195, -0.33, 21.833], [5.239, 4.527, 17.499], [5.595, 9.868, 17.608], [1.742, 1.069, 14.656], [7.148, 0.916, 17.993], [1.917, 4.276, 17.789], [1.943, 2.259, 22.938], [7.202, 5.395, 15.314], [3.694, 4.921, 21.838], [10.688, 8.8, 23.306], [9.225, 4.862, 17.577], [2.15, 6.718, 19.137], [10.897, 2.103, 15.666], [8.926, 3.667, 15.474], [5.541, 4.9, 15.709], [3.377, 9.286, 13.445], [1.861, 1.286, 17.998], [1.181, 8.23, 15.936], [8.277, 9.23, 15.415], [7.121, 4.658, 19.7], [1.054, -0.149, 13.084], [5.393, 1.058, 14.973], [5.428, 1.913, 17.611], [4.478, 0.406, 12.807], [4.808, 8.547, 15.804], [10.643, 4.727, 19.754], [10.03, 7.653, 15.742], [7.166, 2.178, 19.508], [7.679, 6.655, 17.017]]}, "run_times": ["melt and quench of 2 cells with the learned potential PET-MAD, 64 runs (161 atoms): 1,907 to 6,423 s each on 4 vCPUs (AMD EPYC, Intel Xeon).", "r²SCAN relaxation, 124 runs (161 atoms): 119 to 1,151 s each on 16 vCPUs (AMD EPYC, Intel Xeon).", "HSE06 single point, 4 runs (161 atoms): 482 to 932 s each on 16 vCPUs (AMD EPYC, Intel Xeon)."]}